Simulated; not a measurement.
{"formula": "Ag3ClF4", "space_group": "Cc", "property": "orbital make-up of the electronic states", "method": {"name": "r²SCAN, with Löwdin's projections of the states", "program": "our DFT code", "known_error": "In our tests on 61 crystals, our DFT code and VASP agreed within 0.05 eV on a centre and 1 point on a share nine times in ten, but another choice of orbitals often changes a share by 10 to 60% of itself, and typically moves a centre by 0.1 eV, or by 0.3 for an early metal's d and 0.7 for a metal's p."}, "notes": ["Our DFT code projects the states on free atoms' orbitals, made orthogonal by Löwdin's method, and our own script averages over energy, so counts and shares are approximate.", "A shell's centre is the mean energy of the middle 80% of its filled states, over all its element's atoms, and its marks are the means around their 10% and 90% points. Its count includes its share of the bonds, so a formally empty shell has one too.", "What a shell has below the lowest energy that is counted, as in the 2s bands of N, O and F, is left out, so its count can be short.", "Energies are from the valence-band top, and states are counted down to −12 eV. A shell may have gaps between its marks, so its centre is a mean and needn't be a level. Weight in a distant band can pull a mark far out, and the centre too.", "The shares of the highest filled and the lowest empty state are means over any states that are degenerate with them. Those within 0.3 eV can differ, since a flatter band nearby can outweigh that state.", "The rest of the states lies in shells that aren't named, such as most elements' outer s, or in no orbital, as between the atoms. Most metals' empty p shells aren't projected on, so their neighbours' counts and shares take in part of that weight.", "The remaining notes are on the crystal's structure and ground state.", "r²SCAN can choose the wrong magnetic order, or give one to a crystal that really has none."], "caution": "The crystal's structure or ground state is in some doubt; see the notes after the results.", "structure": {"cell": {"a": 13.103, "b": 5.802, "c": 7.656, "beta": 111.77}, "sites": [["Ag", "4a", 0, -0.0014, 0], ["Ag", "4a", 0.1017, 0.4919, 0.2313], ["Ag", "4a", 0.3032, -0.0013, 0.1272], ["Cl", "4a", 0.3047, 0.2649, 0.8788], ["F", "4a", 0.0962, 0.317, 0.4779], ["F", "4a", 0.1832, 0.2031, 0.1797], ["F", "4a", 0.4176, 0.2116, 0.5692], ["F", "4a", 0.5159, 0.2871, 0.2694]], "relaxed_in": "r²SCAN", "starting_structure": "a calculated one from the Alexandria database"}, "values": {"filled_shells": {"Ag 4d": {"electrons_per_atom": 9.5, "centre_eV": -2.53, "lower_mark_eV": -5.0, "upper_mark_eV": -1.0}, "Cl 3p": {"electrons_per_atom": 5.5, "centre_eV": -3.25, "lower_mark_eV": -5.1, "upper_mark_eV": -0.8}, "F 2p": {"electrons_per_atom": 5.7, "centre_eV": -3.94, "lower_mark_eV": -5.7, "upper_mark_eV": -1.5}}, "shares_within_0.3_eV_of_the_valence_band_top_percent": {"Ag 4d": 58, "F 2p": 29, "Cl 3p": 11, "the rest": 2}, "shares_within_0.3_eV_of_the_conduction_band_bottom_percent": {"Ag 4d": 56, "F 2p": 29, "Cl 3p": 13, "the rest": 3}, "shares_of_the_highest_filled_state_percent": {"Ag 4d": 52, "F 2p": 25, "Cl 3p": 22, "the rest": 1}, "shares_of_the_lowest_empty_state_percent": {"Ag 4d": 57, "F 2p": 27, "Cl 3p": 12, "the rest": 5}}, "ground_state": {"method": "r²SCAN", "program": "our DFT code", "energy_above_hull_meV_per_atom": 16, "magnetic_order": "ferrimagnetic"}, "notes_on_the_results": {"notes": ["The remaining notes are on the crystal's structure and ground state.", "The crystal's relaxation moved far from the starting structure.", "Without a U, the gap in r²SCAN of a compound with moments on an open d shell can be several times too narrow."]}, "run_times": {"this_property": ["Our DFT code, r²SCAN single point with density of states (16 atoms, 144 k-points, 968-point k-mesh for the density of states, spin-polarised): 5.5 min on 16 vCPUs (Intel Xeon)."]}}